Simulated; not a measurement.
{"formula": "NH4ZrF5·H2O", "space_group": "P2_1/c", "property": "Bader charges", "method": {"name": "r²SCAN+rVV10, with Bader's analysis of the density", "program": "our DFT code", "known_error": "In our tests on over 100 crystals, our DFT code's and VASP's mean charges of an element differed by 0.01 e in the median, and by about 0.3 e at most, in perchlorates, where our DFT code's match a calculation with all the electrons."}, "notes": ["Sites are numbered by element in the order of the structure's list, and are given only where an element's atoms differ by 0.05 e or more.", "A Bader charge is not an oxidation state: in a salt it's usually smaller, and in an alloy it also counts how the atoms share the space.", "Our own script averages the atoms' charges, and gives any maximum of the density on a bond between two like atoms of a non-metal or metalloid to those atoms.", "The remaining notes are on the crystal's structure and ground state.", "The gap in r²SCAN+rVV10 is typically 20 to 30% too narrow, by our tests."], "values": {"mean_charges_e": {"N": -1.16, "H": 0.56, "Zr": 2.88, "O": -1.26, "F": -0.76}, "charges_of_unlike_sites_e": {"H1": 0.51, "H2": 0.53, "H3": 0.51, "H4": 0.49, "H5": 0.66, "H6": 0.66}, "mean_basin_volumes_Å3": {"N": 15.6, "H": 2.2, "Zr": 9.2, "O": 15.7, "F": 14.5}}, "structure": {"cell": {"a": 6.703, "b": 7.45, "c": 11.175, "beta": 112.54}, "sites": [["N", "4e", 0.0875, 0.0681, 0.3588], ["H", "4e", 0.0441, 0.5924, 0.1177], ["H", "4e", 0.1362, 0.5644, 0.8725], ["H", "4e", 0.0402, 0.1005, 0.2627], ["H", "4e", 0.2095, 0.1516, 0.413], ["H", "4e", 0.4757, 0.5475, 0.1954], ["H", "4e", 0.5064, 0.6605, 0.8069], ["Zr", "4e", 0.2783, 0.5555, 0.5456], ["O", "4e", 0.4264, 0.553, 0.7637], ["F", "4e", 0.006, 0.5764, 0.5957], ["F", "4e", 0.1899, 0.7049, 0.3818], ["F", "4e", 0.2888, 0.6806, 0.1081], ["F", "4e", 0.2996, 0.2036, 0.1067], ["F", "4e", 0.3955, 0.1042, 0.9164]], "relaxed_in": "r²SCAN+rVV10", "starting_structure": "a measured one from the Crystallography Open Database"}, "ground_state": {"method": "r²SCAN+rVV10", "program": "our DFT code", "energy_above_hull_meV_per_atom": 0, "magnetic_order": "none"}, "run_times": {"this_property": ["Our DFT code, r²SCAN+rVV10 single point with Bader charges (56 atoms, 80 k-points): 31 s on 16 vCPUs (AMD EPYC)."]}}